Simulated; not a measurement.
{"formula": "CrOCl", "space_group": "Pmmn", "property": "the elastic constants, and the bulk, shear and Young's moduli", "method": {"name": "small strains, starting from the crystal as relaxed in PBE+U (U = 2.8 eV on Cr)", "program": "our DFT code", "run_in": "PBE+U", "as_run": ["Our DFT code strained the relaxed crystal, in PBE+U."], "by_quantity": ["elastic constant C₁₁, elastic constant C₁₂, elastic constant C₁₃, elastic constant C₃₃, elastic constant C₄₄, elastic constant C₆₆: PBE+U; from a calculation that gave no moduli"], "in_general": "The cell is strained slightly along each independent direction, its atoms are relaxed, and the elastic constants are read from the stresses, in the ground state's own method and magnetic order. The moduli are Hill's means for a dense polycrystal at 0 K. They say how a perfect crystal gives at first, and nothing of when it yields or breaks. Our DFT code, VASP or ABINIT gives the forces and stresses, and our own scripts fit the constants to them. Outside our DFT code they also relax the atoms, and they correct VASP's stress for its cutoff."}, "notes": ["Our DFT code strained the relaxed crystal, in PBE+U."], "caution": "Some of these results are doubtful; see the notes after them.", "structure": {"origin_choice": 2, "cell": {"a": 3.231, "b": 3.911, "c": 8.803}, "sites": [["Cr", "2a", 0.25, 0.25, 0.0971], ["O", "2b", 0.25, 0.75, 0.0464], ["Cl", "2b", 0.25, 0.75, 0.709]], "relaxed_in": "PBE+U (U = 2.8 eV on Cr)", "starting_structure": "a calculated one from the Materials Project"}, "values": {"bulk_modulus_in_GPa": null, "shear_modulus_in_GPa": null, "Young's_modulus_in_GPa": null}, "notes_on_the_results": {"notes": ["Elastic constants in GPa (atoms relaxed under strains of about 1%, x along a and y in the plane of a and b): C₁₁ = 144, C₁₂ = 24.5, C₁₃ = 1.1, C₂₂ = 195, C₂₃ = 0.9, C₃₃ = 2.7, C₄₄ = 0.6, C₅₅ = 0.3, C₆₆ = 47.8.", "Hill's mean would give a bulk modulus of 23.3 GPa and a shear modulus of 15.9 GPa. Those may be far off, and don't count as results, since the strain ε₄ costs too little to tell whether the crystal is mechanically stable."]}, "run_times": {"this_calculation": ["Our DFT code, PBE+U relaxation in a fixed cell for the elastic constants, 7 runs (6 atoms, 180 k-points, spin-polarised): from 11 s (1 step) to 20 s (4 steps) on 4 vCPUs (AMD EPYC), summing to 2.0 min."]}}